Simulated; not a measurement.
{"formula": "CuAl2Cr3S8", "space_group": "R3m", "property": "band gap and magnetic moments under pressure", "method": {"name": "r²SCAN, from cells of slightly less and more volume with the shape and atoms relaxed, at 0 K", "program": "dft", "known_error": "In our tests of r²SCAN on nine mostly stiff crystals without moments, the gap's dE/d ln V was on average 1.0 eV from the measured one and its dE/dP 7 meV per GPa, though a soft crystal's error per GPa can be many times that, and those tests say nothing of a magnet's slopes."}, "notes": ["The remaining notes are on the crystal's structure and ground state.", "r²SCAN can choose the wrong magnetic order, or give one to a crystal that really has none."], "caution": "Some of these results are doubtful; see the notes after them.", "structure": {"cell": {"a": 7.019, "c": 17.247}, "sites": [["Cu", "3a", 0, 0, 0], ["Al", "3a", 0, 0, 0.2509], ["Al", "3a", 0, 0, 0.6333], ["Cr", "9b", 0.1707, 0.8293, 0.4584], ["S", "3a", 0, 0, 0.3826], ["S", "3a", 0, 0, 0.8678], ["S", "9b", 0.1571, 0.8429, 0.713], ["S", "9b", 0.1775, 0.8225, 0.2082]], "relaxed_in": "r²SCAN", "starting_structure": "a calculated one from the Materials Project"}, "values": {"gap_slope_with_pressure_meV_per_GPa": null, "gap_slope_with_log_volume_eV": null, "least_direct_gap_slope_with_log_volume_eV": null, "log_moment_slope_with_log_volume": 0.41, "hydrostatic_bulk_modulus_GPa": 98.2}, "ground_state": {"method": "r²SCAN", "program": "dft", "energy_above_hull_meV_per_atom": 0, "band_gap_eV": 1.31, "magnetic_order": "antiferromagnetic"}, "notes_on_the_results": {"notes": ["With 2% less and more volume (steps of 0.02 in ln V), and the shape and atoms relaxed, in the same magnetic order, the pressure changes by +2.05 and −1.87 GPa, which is a bulk modulus of 98.2 GPa. Each 1% of volume changes a by 0.34% and c by 0.32%.", "The r²SCAN gap changes by −38 meV when squeezed and by −2 meV when stretched. Those make no single slope. The squeezed side alone gives a dE/d ln V of 1.89 eV and the stretched side −0.08, and neither counts as a result.", "The least direct gap changes by −38 meV when squeezed and by +30 meV when stretched. Those make no single slope. The squeezed side alone gives a dE/d ln V of 1.89 eV and the stretched side 1.48, and neither counts as a result.", "The integral of the spin density's size, which is 0.73 μB per atom, changes by −0.82% when squeezed and by +0.83% when stretched, so d ln m/d ln V is 0.41.", "The remaining notes are on the crystal's structure and ground state.", "Without a U, the gap in r²SCAN of a compound with moments on an open d shell can be several times too narrow."]}, "run_times": {"this_property": ["r²SCAN relaxation in a fixed cell, 7 runs (28 atoms, 90 k-points, spin-polarised): from 75 s (2 steps) to 2.2 min (4 steps) on 16 vCPUs (AMD EPYC), summing to 13 min.", "r²SCAN single point with band energies, 3 runs (28 atoms, 90 k-points, spin-polarised): from 55 s (bands at 39 k-points) to 66 s (bands at 38 k-points) on 16 vCPUs (AMD EPYC), summing to 3.0 min.", "Together these used 4.2 vCPU-hours."]}}